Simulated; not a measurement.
{"formula": "V2AlC", "space_group": "P6_3/mmc", "property": "dilute substitutional solute", "of": {"solute": "Cr"}, "method": {"name": "r²SCAN supercell, relaxed in a fixed cell and corrected for its strain", "program": "dft", "known_error": "In pure non-magnetic metals, plain r²SCAN missed 22 measured heats of solution by 0.13 eV on average and up to 0.5, 32 changes of volume by 0.6 Å³ and up to 3.8, with transition metals' the worst, and 18 bindings with a vacancy by 0.07 eV and up to 0.2, and all three heats at saturation were 0.3 to 0.7 eV too high; no compound was checked."}, "notes": ["One atom of Cr took the place of one of V or Al or C in a supercell of 96 atoms that repeats every 10.0 Å, and the atoms were relaxed in the fixed cell. Each of three unlike sites was calculated.", "No site between the atoms was calculated. Each relaxation kept its starting symmetry, so a lower form with less would have been missed. Zero-point motion and the entropy of vibrations are left out."], "structure": {"cell": {"a": 2.885, "c": 13.116}, "sites": [["V", "4f", "1/3", "2/3", 0.5856], ["Al", "2c", "1/3", "2/3", 0.25], ["C", "2a", 0, 0, 0]], "relaxed_in": "r²SCAN", "starting_structure": "a calculated one from the Materials Project"}, "values": {"replaces": "V", "heat_of_solution_from_its_element_eV": 0.13, "chemical_potential_of_the_replaced_atom_for_that_heat_from_its_element_eV": -0.86, "heat_of_solution_at_saturation_eV": 0.44, "change_of_volume_Å3_per_solute_atom": -1.0, "solute_moment_μB": 1.5}, "ground_state": {"method": "r²SCAN", "program": "dft", "energy_above_hull_meV_per_atom": 0, "magnetic_order": "none"}, "notes_on_the_results": {"notes": ["Its heat of solution on V is 0.13 eV, counted from antiferromagnetic bcc Cr (space group Im-3m). That is for the growth of the host that favours the solute most, with a chemical potential, counted from the element at 0 K, of −0.86 eV for V, in equilibrium with solid VAl₃ from the Materials Project and solid V₁₂Al₃C₈ from the Materials Project. It would be 0.77 eV on Al and 5.45 eV on C, in the growth that favours each. So those differences aren't site preferences. In a growth in which the host is poorest in V, the Cr prefers the site of V to that of Al by 1.15 eV. In a growth in which the host is poorest in Al, the Cr prefers the site of Al to that of V by 0.08 eV. In a growth in which the host is poorest in C, the Cr prefers the site of V to that of Al by 0.33 eV. At saturation the heat on V is 0.44 eV, with chemical potentials, counted from the elements at 0 K, of −0.29 eV for Cr and −0.85 eV for V, in equilibrium with solid V₁₂Al₃C₈ from the Materials Project, solid CrAl (structure by analogy) and solid CrAl₃ from the Materials Project. That heat depends on how stable solid CrAl really is, for which only a predicted structure was used. The higher that is, the less dissolves. r²SCAN puts the magnetic metal Cr too low in energy beside many of its compounds, so a heat that is counted from it may be some tenths of an eV too high, above all where the solute loses its moment.", "Relaxing moves the nearest atoms: 3 C by under 0.01 Å on average. By the cell's stress and the host's bulk modulus, each atom of Cr would shrink the crystal by 1.0 Å³, or 9% of a mean atom's volume. The Cr has a moment of 1.50 μB. A real solute's may fluctuate or be screened, which this calculation can't show, and its size and heat depend on it. The cell has a net moment of 1.64 μB, along the solute's. The host's largest moments, up to 0.16 μB, are on 1 V at 4.3 Å from the solute's site."]}, "run_times": {"this_property": ["Choice of a supercell: 2 s on 16 vCPUs (Intel Xeon).", "r²SCAN single point, 3 runs (8 atoms, 2,160 k-points): 7 to 13 s each on 4 vCPUs, summing to 32 s.", "r²SCAN single point, 6 runs (96 atoms): from 65 s (18 k-points, spin-polarised) to 8.1 min (180 k-points, spin-polarised) on 16 vCPUs (AMD EPYC), summing to 20 min.", "r²SCAN relaxation in a fixed cell, 10 runs (96 atoms, 18 k-points): from 41 s (4 steps) to 3.2 min (spin-polarised, 5 steps) on 16 vCPUs (AMD EPYC), summing to 15 min.", "Together these used 9.4 vCPU-hours.", "Its runs, timed or not, include those on the perfect crystal, but not any shared ones behind its elements' energies and its competing phases."]}}